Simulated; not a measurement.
{"formula": "CaPd2", "space_group": "Fd-3m", "property": "surface energy and work function", "of": {"face": "(1 1 0)", "termination": "half a plane of Pd, with CaPd at 1.36 Å beneath it as cut"}, "method": {"name": "r²SCAN on a slab", "program": "dft", "known_error": "In our r²SCAN tests, work functions were 0.2 eV too low on average and up to 0.7 (37 faces of 16 crystals), and five elements' mean surface energies within 21% of measurement; compounds' are untested."}, "notes": ["The surface stress is rough: in our test on one face of a metal, it went from 0.8 to 1.9 N/m with the mesh and the thickness.", "The cut leaves half of one plane on each side, and a face that ends in a whole plane can have very different values.", "The cut breaks 33.7 Ca–Pd (3.18 Å), 14.4 Pd–Pd (2.71 Å) and 4.8 Ca–Ca (3.32 Å) bonds per nm², for the two new faces together.", "The slab is bare and stoichiometric. A learned potential (PET-OMat) chose its cut and starting positions, from which r²SCAN relaxed it. A reconstruction may have been missed, and no other thickness was tried."], "caution": "The crystal's structure or ground state is in some doubt; see the notes after the results.", "structure": {"origin_choice": 2, "cell": {"a": 7.668}, "sites": [["Ca", "8a", 0.125, 0.125, 0.125], ["Pd", "16d", 0.5, 0.5, 0.5]], "relaxed_in": "r²SCAN", "starting_structure": "a calculated one from the Materials Project", "slab": {"atoms": 30, "thickness_A": 13.6, "surface_cell": {"a": 5.42, "b": 7.67, "gamma": 90.0}}}, "values": {"surface_energy_J_per_m2": 1.31, "work_function_eV": 3.77, "tensile_surface_stress_averaged_over_directions_N_per_m": 1.1, "outer_atoms_move_out_from_slab_middle_A": {"Pd": -0.17}}, "ground_state": {"method": "r²SCAN", "program": "dft", "energy_above_hull_meV_per_atom": 0, "magnetic_order": "none"}, "notes_on_the_results": {"notes": ["Another cut of this face gives 1.34 J/m², as the mean of its two sides.", "The remaining notes are on the crystal's structure and ground state.", "Learned potentials relaxed some other structures of this formula and put them higher, and DFT didn't calculate them, so one may still be lower."]}, "run_times": {"this_property": ["The learned potential PET-OMat, first guess at the structure, which DFT may not use (6 atoms): 8 s on 4 vCPUs (AMD EPYC).", "The learned potential PET-OMat, screening and relaxations of candidate slabs, 3 runs (at most 112 atoms): from 33 s (1 face) to 2.0 min (7 faces) on 16 vCPUs (AMD EPYC), summing to 3.2 min.", "r²SCAN relaxation in a fixed cell, 7 runs (cell with vacuum, 4 steps): from 21 s (24 atoms, 49 k-points) to 75 s (30 atoms, 35 k-points) on 16 vCPUs (AMD EPYC), summing to 5.4 min.", "r²SCAN single point, 10 runs: from 22 s (24 atoms, 100 k-points, cell with vacuum) to 81 s (30 atoms, 80 k-points, cell with vacuum) on 16 vCPUs (AMD EPYC), summing to 8.3 min.", "r²SCAN single point, 3 runs (6 atoms): from 25 s (1,500 k-points) to 46 s (1,920 k-points) on 4 vCPUs (AMD EPYC), summing to 1.9 min.", "Together these used 4.7 vCPU-hours.", "These runs were for 7 cuts of its faces together."]}}